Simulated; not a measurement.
{"material": "amorphous Ta₄₈Ti₂₇La₂₅ oxide", "nominal_atomic_percent": {"La": 8.03, "O": 67.9, "Ta": 15.41, "Ti": 8.67}, "how_its_cells_were_made": "The learned potential PET-MAD-S 1.6 cooled 6 melts of about 102 atoms (starting temperature 4000 to 4400 K) at 88 to 97 K/ps, with its pressure corrected to DFT's, to 45% of their starting temperature, and then to 300 K in a few ps. VASP, in r²SCAN+rVV10 without spin, then relaxed each glass's atoms and volume at 0 K. Springs kept the hot anions from pairing. So fast a quench leaves more disorder than a real glass has, and the composition may really crystallise or unmix.", "cell": "Number 5 of 6. One cell's values scatter about the glass's.", "atoms_in_the_cell": {"La": 8, "O": 70, "Ta": 16, "Ti": 9}, "structure": {"method": "A learned potential's quench, last relaxed in r²SCAN+rVV10 by our DFT code.", "cubic_cell_side_angstrom": 11.147, "positions_angstrom": {"La": [[4.32, 1.86, 6.32], [9.81, 9.9, 7.64], [6.05, 0.17, 2.86], [1.29, 9.36, 10.72], [0.93, 4.06, 3.11], [6.19, 5.43, 6.37], [3.8, 5.8, 1.12], [9.21, 3.12, 9.99]], "O": [[10.31, 10.04, 9.97], [11.03, 3.53, 7.46], [3.45, 10.8, 2.66], [2.11, 8.83, 3.48], [0.04, 10.69, 3.81], [7.38, 10.42, 7.68], [2.58, 0.56, 8.31], [5.8, 10.82, 10.03], [4.91, 4.44, 10.39], [10.52, 6.38, 7.43], [8.33, 9.13, 5.62], [3.3, 4.39, 3.35], [10.11, 2.41, 3.15], [6.04, 8.06, 9.65], [9.07, 3.27, 5.66], [1.68, 6.1, 2.09], [10.42, 6.04, 3.16], [4.17, 5.92, 5.5], [6.04, 9.17, 4.26], [2.11, 2.43, 6.32], [9.46, 1.59, 0.92], [2.54, 3.09, 9.13], [9.2, 0.24, 5.26], [2.49, 10.81, 5.55], [5.65, 3.43, 5.07], [6.37, 0.41, 5.31], [4.58, 1.71, 0.12], [2.44, 3.1, 0.99], [7.5, 2.01, 3.64], [10.68, 8.33, 4.48], [8.52, 0.64, 9.81], [6.1, 7.88, 6.91], [11.13, 3.84, 0.99], [0.35, 2.25, 9.83], [4.78, 3.9, 7.6], [6.85, 2.59, 9.71], [0.03, 10.99, 0.95], [5.51, 9.34, 1.77], [11.01, 0.78, 7.48], [0.06, 8.37, 1.6], [4.34, 1.94, 2.92], [5.53, 4.21, 1.8], [2.69, 0.22, 0.08], [6.88, 1.7, 1.32], [10.89, 4.83, 9.77], [7.87, 3.8, 0.59], [6.63, 6.33, 3.94], [3.55, 9.57, 9.19], [8.71, 5.85, 5.52], [4.43, 7.35, 2.89], [6.65, 7.06, 1.12], [3.1, 8.24, 0.72], [4.99, 1.36, 8.48], [8.73, 6.24, 10.72], [2.38, 5.29, 10.41], [1.0, 9.45, 7.87], [8.46, 4.7, 8.13], [4.77, 10.05, 6.99], [9.01, 10.72, 2.47], [8.36, 8.08, 3.11], [7.38, 1.86, 7.23], [8.32, 4.43, 2.98], [3.07, 8.16, 6.89], [0.38, 7.44, 9.94], [4.38, 6.47, 8.46], [1.51, 1.28, 2.76], [8.78, 8.03, 9.03], [8.14, 9.37, 0.32], [2.25, 5.25, 7.54], [1.35, 6.23, 4.81]], "Ta": [[10.11, 6.58, 9.32], [2.59, 6.45, 6.17], [6.87, 0.78, 8.8], [9.73, 4.72, 6.83], [6.06, 3.12, 0.21], [1.15, 3.8, 10.69], [0.69, 7.42, 2.99], [9.39, 9.55, 4.05], [9.37, 10.85, 0.21], [8.57, 6.1, 3.68], [4.01, 0.3, 9.78], [6.4, 9.65, 6.06], [7.57, 7.76, 10.69], [1.11, 2.05, 7.86], [3.65, 4.67, 8.86], [8.07, 1.68, 5.43]], "Ti": [[4.82, 8.22, 8.26], [3.08, 1.48, 1.5], [10.77, 0.85, 2.48], [4.86, 3.64, 3.42], [3.74, 8.92, 2.19], [2.55, 9.97, 7.32], [8.42, 2.74, 2.13], [1.94, 10.67, 3.86], [6.25, 7.81, 2.8]]}}, "density": {"method": "The volume that VASP's r²SCAN+rVV10 gave after the learned potential's quench.", "known_error": "It was 4% from the measured density (root mean square) in 45 oxide glasses and dense films.", "g_per_cm3": 6.66}, "thermal_conductivity": {"method": "Calculated by the harmonic theory of Allen and Feldman, in r²SCAN+rVV10 without spin, by our plane-wave PAW DFT code. That relaxed the cell's atoms again at its volume, to 0.003 eV/Å, and found its force constants by perturbation theory, at 500 eV and Γ. They were interpolated to 4×4×4 wavevectors, with the long-ranged forces of the Born charges. A mode's diffusivity sums its couplings to the others by the heat flux, and we gave that sum's delta function a Gaussian's standard deviation of 1.1 meV, which is four spacings of the lower half of the modes. The modes have Bose–Einstein statistics, and the structure is frozen at every temperature. Anharmonicity, the long free paths of sound waves, any electrons' heat and a film's interfaces are left out.", "known_error": "It usually reads low, and it failed its check on films. For about 55 bulk oxide glasses at room temperature, it gave a median 0.8 of the measured value, and 0.65 to 1.1 for eight in ten. About a quarter of those were measured as diffusivities, which we multiplied by our own heat capacities. For 19 oxide and nitride films the median was 0.8 too, but that range was 0.5 to 1.6, and it predicted the changes between one laboratory's films no better than assuming none. In–Zn and In–Ga–Zn oxides read 0.45 to 0.75, and no oxide of Hf or Zr could be checked. Other temperatures are nearly unchecked, and the cold values can be much lower still, as Si₃N₄'s was at 100 K.", "at_300_k_w_per_m_k": 0.745, "along_x_y_and_z_at_300_k_w_per_m_k": [0.768, 0.746, 0.722], "by_temperature_w_per_m_k": {"100 K": 0.37, "150 K": 0.511, "200 K": 0.615, "250 K": 0.69, "300 K": 0.745, "400 K": 0.815, "500 K": 0.855, "600 K": 0.88}}, "dielectric_response": {"method": "Perturbation theory in r²SCAN+rVV10 by our DFT code, on a shifted 2×2×2 mesh, with the ions' part from the harmonic modes at Γ. One soft mode can dominate that part in a cell.", "known_error": "These weren't themselves checked against measurements. In 356 oxide cells both constants were a median 2% above those of a method in VASP, whose static constant erred by about 25% against measured oxides. That one was 1.6 to 1.8 times too high for five of nine films with much La or Zr, and only 0.4 to 0.6 of the four highest measured constants, those of Nb₂O₅, SrTa₂O₆, LaLuO₃ and a bismuth borate.", "electronic_dielectric_constant": 4.53, "static_dielectric_constant": 22.4, "mean_born_charges_e": {"La": 4.45, "O": -2.51, "Ta": 6.03, "Ti": 4.83}}, "run_times": ["r²SCAN+rVV10 relaxation, perturbation theory with a field and Allen–Feldman sums in our DFT code (103 atoms): 788 s on 16 vCPUs (AMD EPYC)."]}